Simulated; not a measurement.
{"formula": "HfCo2Zn", "space_group": "Fm-3m", "property": "optical response and colour of a metal", "method": {"name": "r²SCAN", "program": "dft", "known_error": "In our tests on 21 metals, its reflectance near 633 nm missed the measured one by 4 percentage points in the median, but by 19 to 28 in copper, TiN and AuAl₂, and in an earlier test by 38 in VN."}, "notes": ["The spectrum is that of independent particles, without local fields or spin–orbit coupling. The free electrons' damping isn't calculated, but taken as 0.1 eV. The transitions between bands are smeared by 0.1 eV, and their lifetimes, which would smooth peaks and dips, are left out.", "A reflectance is a flat surface's at normal incidence, and the colour is that of its mirror reflection in daylight. They and ε are means over polarisations. The film is free-standing and has that mean ε, and the sunlight is AM1.5G. The sphere is far smaller than the wavelength, and a value for a range is a mean over photon energy.", "These are the figures of the magnetic order that is given, and can change much with that order. The plasma energy and colour can be far off if the moments are false. Its magnetic order, with its orbitals, has less symmetry than the structure, and so adds to any difference between polarisations. Domains, or warmth, would average that part out.", "The lowest plasmon is taken as the first energy at which ε₁ rises through zero with an ε₂ under 2, or under 5 if that zero is sharp. The strongest peak of energy loss can lie far higher. Over 8 eV ε₁ often grazes zero, so the plasmon can be many eV wide, and another zero could have counted. Its energy hasn't been tested against measurement.", "The remaining notes are on the crystal's structure and ground state.", "r²SCAN can give a metal moments that are too large, or that the real one lacks, and can choose the wrong order."], "caution": "The crystal's structure or ground state is in some doubt; see the notes after the results.", "values": {"unscreened_plasma_energy_of_free_electrons_eV": 3.4, "polarisation_of_plasmon_and_onset": "in the direction in which the crystal conducts best", "lowest_plasmon_eV": 16.2, "interband_onset_eV": null, "reflectance_percent": {"450 nm": 52, "550 nm": 50, "633 nm": 54, "650 nm": 54}, "permittivity_at_633_nm": {"ε1": 1.5, "ε2": 22}, "interband_ε2": {"0.5 eV": 56, "0.75 eV": 34, "1 eV": 34, "1.25 eV": 27, "1.5 eV": 26, "2 eV": 21, "3 eV": 13, "5 eV": 12}, "colour_CIELAB": {"L*": 77, "a*": 2, "b*": -1, "C*": 2}, "sunlight_absorbed_by_an_opaque_piece_percent": 44, "daylight_through_a_10_nm_film_percent": 23, "width_of_hyperbolic_range_eV": null, "absorption_of_a_small_sphere_in_water_um2_per_um3": {"400 to 700 nm": 14, "700 to 1350 nm": 4.9}, "mean_interband_ε2_from_800_to_2500_nm": 33}, "structure": {"cell": {"a": 6.009}, "sites": [["Hf", "4a", 0, 0, 0], ["Co", "8c", 0.25, 0.25, 0.25], ["Zn", "4b", 0.5, 0.5, 0.5]], "relaxed_in": "r²SCAN", "starting_structure": "a calculated one from the Open Quantum Materials Database"}, "ground_state": {"method": "r²SCAN", "program": "dft", "energy_above_hull_meV_per_atom": 0, "magnetic_order": "antiferromagnetic"}, "notes_on_the_results": {"notes": ["The free electrons' plasma energy is 3.40 eV (3.8 along b, 3.8 along a and 2.3 along c). The plasmon is given for light polarised in the direction in which the crystal conducts best. That polarisation's ε₁ first rises through zero at 1.60 eV, but with an ε₂ of 19 that is too damped to count as a plasmon. The lowest zero that is sharp, or has little loss, is the plasmon at 16.20 eV.", "Up to 8 eV, the mean ε₂ of the transitions between bands has a local peak of 14 at 4.6 eV. For light polarised in the direction in which the crystal conducts best, the ε₂ of the transitions between bands is already over 1 at 0.3 eV, the lowest energy that is looked at, so no onset is given. A clear window, in which it stays under 1 just above the plasmon, is looked for only where the plasmon lies under 5 eV.", "At 633 nm, depending on the polarisation, the reflectance runs from 51 to 58%, a contrast of 7 points.", "The absorption of a small sphere of it in water has no strong, clear peak between 0.5 and 5 eV, but rises to 46 μm² per μm³ by 5 eV. The sphere's plasmon needs ε₁ near −3.5 and a small ε₂.", "From 0.45 eV to 1.59 eV, ε₁ is negative for one polarisation and positive for another, and that is the widest of several such stretches. But to count as hyperbolic it has to be larger in size than ε₂ in both, and no such range is 0.05 eV wide. Within that stretch it comes nearest at 0.64 eV, where ε is −24 + 58i along a and 22 + 21i along c.", "The order of its spins splits polarisations that the structure makes alike, so its contrast between polarisations and any hyperbolic range may owe something to that order, and aren't given as values.", "The remaining notes are on the crystal's structure and ground state.", "In its magnetic order, a distortion strains the crystal by up to 2.1%, which is averaged out in the structure that is given."]}, "run_times": {"this_property": ["r²SCAN single point with independent-particle optics (8 atoms, 768 k-points, 384-point k-mesh for the optics, 139 bands, k·p interpolation between the k-points, spin-polarised): 2.7 min on 4 vCPUs (AMD EPYC)."]}}